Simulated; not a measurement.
{"formula": "ReTe2", "space_group": "P-1", "property": "relaxed structure and formation energy", "method": {"name": "r²SCAN+rVV10", "program": "our DFT code", "known_error": "On layered crystals in our tests, it missed measured formation enthalpies by 0.08 eV per atom and volumes by 1.9% on average. Its competing phases and elements may have used one too. Put on one zero, their energies agreed within 0.13 meV per atom in nine of ten, but about one magnetic run in fifty ended in another state."}, "notes": ["A learned potential took the relaxation's first steps, and DFT finished it. No distortion of lower symmetry was looked for, except any that an order of spins or orbitals brings, so the crystal may be unstable against one.", "The values with spin–orbit coupling rest on a further run, with no atom moved. All the others leave it out. In our tests on six compounds, our DFT code and VASP differed by 0.01 eV per atom on average in the coupling's effect on the formation energy.", "The hull is built from a list of measured and predicted phases of these elements, in the same method. Most of those were relaxed by a learned potential and then loosely by DFT, which in a few left the potential's cell as it was.", "In our tests the cohesive energies of 22 transition metals missed by 0.4 eV per atom on average, and a compound carries its elements' errors in proportion.", "A label such as Re1 counts that element's sites, in the structure's order.", "The formation energy is relative to hcp Re and trigonal Te.", "Our list of phases has no other structure of this formula, so none was compared.", "Without spin–orbit coupling, a narrow gap in r²SCAN+rVV10 of a compound of Sb, Te, Hg or Tl can be too wide as well as too narrow."], "caution": "Some of these results are doubtful; see the notes after them.", "values": {"formation_energy_eV_per_atom": -0.109, "energy_above_hull_meV_per_atom": 57, "cohesive_energy_eV_per_atom": 4.44, "band_gap_eV": 0.55, "gap_is_direct": false, "least_direct_gap_eV": 0.77, "density_g_per_cm3": 9.47, "volume_Å3_per_atom": 25.79, "magnetic_order": "none", "formation_energy_with_spin_orbit_eV_per_atom": -0.075, "band_gap_with_spin_orbit_eV": 0.48, "least_direct_gap_with_spin_orbit_eV": 0.71, "dimensions_of_bonding": 2, "is_polar": false, "nearest_neighbours_Å": {"Re–Te": 2.6}, "neighbours": {"Re1": "6 Te at 2.65 to 2.80 Å and 3 Re (1 at 2.81, 1 at 2.96 and 1 at 3.00 Å) [ReTe₆ octahedron, angles 77 to 116°]", "Re2": "6 Te at 2.60 to 2.82 Å and 3 Re (1 at 2.96, 1 at 3.00 and 1 at 3.19 Å) [ReTe₆ octahedron, angles 76 to 113°]", "Te1": "3 Re (1 at 2.60, 1 at 2.71 and 1 at 2.72 Å)", "Te2": "3 Re at 2.65 Å", "Te3": "3 Re (1 at 2.78, 1 at 2.79 and 1 at 2.80 Å)", "Te4": "3 Re (2 at 2.67 and 1 at 2.82 Å)"}, "lowest_mixture_of_other_formulas": [{"formula": "Re2Te5", "space_group": "Pbca", "share_of_atoms": 0.933, "formation_energy_eV_per_atom": -0.178}, {"formula": "Re", "share_of_atoms": 0.067}], "energy_above_that_mixture_meV_per_atom": 57}, "measured": ["Measured on ReTe2 (orthorhombic, Pbca): density 9.712 g/cm³ (X-ray density).", "Measured on ReTe2 (orthorhombic, Pbca): density 9.712 g/cm³ (calculated from lattice constants)."], "structure": {"cell": {"a": 7.038, "b": 7.18, "c": 7.359, "alpha": 92.04, "beta": 104.47, "gamma": 118.98}, "sites": [["Re", "2i", 0.0133, 0.202, 0.0043], ["Re", "2i", 0.4287, 0.1787, 0.01], ["Te", "2i", 0.2209, 0.8366, 0.744], ["Te", "2i", 0.2505, 0.1168, 0.2946], ["Te", "2i", 0.2528, 0.6362, 0.1875], ["Te", "2i", 0.2782, 0.394, 0.785]], "relaxed_in": "r²SCAN+rVV10", "before_relaxation": {"source": "a calculated one from the Alexandria database", "space_group": "P-1", "cell": {"a": 7.084, "b": 7.225, "c": 7.663, "alpha": 92.32, "beta": 104.21, "gamma": 118.91}, "sites": [["Re", "2i", 0.014, 0.2025, 0.0044], ["Re", "2i", 0.4287, 0.1778, 0.0109], ["Te", "2i", 0.2208, 0.836, 0.7517], ["Te", "2i", 0.248, 0.1161, 0.2857], ["Te", "2i", 0.2523, 0.6376, 0.1794], ["Te", "2i", 0.2802, 0.3937, 0.7928]]}}, "notes_on_the_results": {"notes": ["With a gap as narrow as this crystal's, r²SCAN+rVV10 can put the wrong valley lowest, as it does in Ge.", "Through its 6 Te, each Re shares edges with 6 Re.", "The strongest bonds, judged by their lengths, form layers, and the shortest contact between those is Te–Te at 3.93 Å.", "No moments survive from a start with parallel spins.", "The band gap is indirect, from a point near k = (−0.26, 0.13, 0.05) to a point near k = (0.28, −0.61, 0.18). The least direct gap lies at a point near k = (0.24, −0.34, 0.1). Here k is in the reciprocal axes of the conventional cell."]}, "run_times": {"relaxation_and_ground_state": ["The learned potential PET-MAD, first guess at the structure, which DFT may not use (12 atoms): 13 s on 4 vCPUs (AMD EPYC).", "Our DFT code, r²SCAN+rVV10 single point, 2 runs (12 atoms): 13 s (48 k-points, spin-polarised) and 22 s (192 k-points) on 16 vCPUs (AMD EPYC).", "Our DFT code, r²SCAN+rVV10 single point (12 atoms, 48 k-points): 17 s on 4 vCPUs (AMD EPYC).", "Our DFT code, r²SCAN+rVV10 relaxation, 2 runs (12 atoms): 14 s (150 k-points, 2 steps) and 21 s (4×4×4 k-mesh, 8 steps) on 16 vCPUs (AMD EPYC).", "Our DFT code, r²SCAN+rVV10 single point with band energies, 3 runs (12 atoms, 80 k-points): from 14 s (bands at 45 k-points) to 31 s (bands at 246 k-points) on 16 vCPUs (AMD EPYC), summing to 60 s.", "Our DFT code, r²SCAN+rVV10+SOC single point with band energies (12 atoms, 48 k-points, bands at 16 k-points): 29 s on 16 vCPUs (AMD EPYC).", "Together these used 44 vCPU-minutes."]}}